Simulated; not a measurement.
{"formula": "Pd3Tl2S2", "space_group": "R-3m", "property": "orbital make-up of the electronic states", "method": {"name": "r²SCAN, with Löwdin's projections of the states", "program": "our DFT code", "known_error": "In our tests on 61 crystals, our DFT code and VASP agreed within 0.05 eV on a centre and 1 point on a share nine times in ten, but another choice of orbitals often changes a share by 10 to 60% of itself, and typically moves a centre by 0.1 eV, or by 0.3 for an early metal's d and 0.7 for a metal's p."}, "notes": ["Our DFT code projects the states on free atoms' orbitals, made orthogonal by Löwdin's method, and our own script averages over energy, so counts and shares are approximate.", "A shell's centre is the mean energy of the middle 80% of its filled states, over all its element's atoms, and its marks are the means around their 10% and 90% points. Its count includes its share of the bonds, so a formally empty shell has one too.", "Energies are from the Fermi level, and states are counted down to −12 eV, or −17 for Tl 6s, Tl 6p and S 3p. A shell may have gaps between its marks, so its centre is a mean and needn't be a level. Weight in a distant band can pull a mark far out, and the centre too.", "Densities of states are of both spins, and are converged to about 5%, except beside narrow peaks and in dips. Those at the Fermi level are averaged over about 0.1 eV, so beside a steep edge they take in its tail.", "The rest of the states lies in shells that aren't named, such as most elements' outer s, or in no orbital, as between the atoms. Most metals' empty p shells aren't projected on, so their neighbours' counts and shares take in part of that weight.", "These states are calculated without spin–orbit coupling, which would split Tl 6p."], "structure": {"cell": {"a": 5.887, "c": 14.14}, "sites": [["Pd", "9d", 0.5, 0, 0.5], ["Tl", "3a", 0, 0, 0], ["Tl", "3b", 0, 0, 0.5], ["S", "6c", 0, 0, 0.2802]], "relaxed_in": "r²SCAN", "starting_structure": "a calculated one from the Materials Project"}, "values": {"filled_shells": {"Pd 4d": {"electrons_per_atom": 9.1, "centre_eV": -3.09, "lower_mark_eV": -5.2, "upper_mark_eV": -1.4}, "Tl 6s": {"electrons_per_atom": 1.6, "centre_eV": -6.0, "lower_mark_eV": -7.5, "upper_mark_eV": -1.0}, "Tl 6p": {"electrons_per_atom": 1.5, "centre_eV": -3.38, "lower_mark_eV": null, "upper_mark_eV": -0.7}, "S 3p": {"electrons_per_atom": 4.5, "centre_eV": -3.65, "lower_mark_eV": -6.2, "upper_mark_eV": -1.0}}, "states_at_the_fermi_level_per_eV_per_atom": 0.49, "mean_states_per_eV_per_atom_in_ranges_from_the_fermi_level": {"−1.5 to 0 eV": 0.54, "−0.3 to 0 eV": 0.52, "0 to 0.3 eV": 0.57, "0 to 1.5 eV": 0.25}, "shares_at_the_fermi_level_percent": {"Pd 4d": 43, "S 3p": 27, "Tl 6s": 14, "Tl 6p": 9, "the rest": 6}, "states_at_the_fermi_level_per_eV_per_atom_of_its_element": {"Pd 4d": 0.49, "Tl 6s": 0.24, "Tl 6p": 0.16, "S 3p": 0.47}}, "ground_state": {"method": "r²SCAN", "program": "our DFT code", "energy_above_hull_meV_per_atom": 0, "magnetic_order": "none"}, "notes_on_the_results": {"notes": ["Part of Tl 6p lies far down, among the s bands, which pull its lower mark down to −9.1 eV, so that isn't given as a value.", "Within 1.5 eV of the Fermi level the density of states, per eV and atom and averaged over about 0.1 eV, is highest (1.04) at −1.45 eV. Within 1.5 eV of the Fermi level it is lowest (0.056) at +0.70 eV."]}, "run_times": {"this_property": ["Our DFT code, r²SCAN single point with density of states (7 atoms, 8×8×8 k-mesh, 14×14×14 k-mesh for the density of states): 15 s on 16 vCPUs (AMD EPYC)."]}}